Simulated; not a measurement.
{"formula": "TiCuSb", "space_group": "I4/mmm", "property": "orbital make-up of the electronic states", "method": {"name": "r²SCAN, with Löwdin's projections of the states", "program": "our DFT code", "known_error": "In our tests on 61 crystals, our DFT code and VASP agreed within 0.05 eV on a centre and 1 point on a share nine times in ten, but another choice of orbitals often changes a share by 10 to 60% of itself, and typically moves a centre by 0.1 eV, or by 0.3 for an early metal's d and 0.7 for a metal's p."}, "notes": ["Our DFT code projects the states on free atoms' orbitals, made orthogonal by Löwdin's method, and our own script averages over energy, so counts and shares are approximate.", "A shell's centre is the mean energy of the middle 80% of its filled states, over all its element's atoms, and its marks are the means around their 10% and 90% points. Its count includes its share of the bonds, so a formally empty shell has one too.", "Energies are from the Fermi level, and states are counted down to −12 eV, or −17 for Ti 3d, Sb 5s and Sb 5p. A shell may have gaps between its marks, so its centre is a mean and needn't be a level. Weight in a distant band can pull a mark far out, and the centre too.", "Densities of states are of both spins, and are converged to about 5%, except beside narrow peaks and in dips. Those at the Fermi level are averaged over about 0.1 eV, so beside a steep edge they take in its tail.", "The rest of the states lies in shells that aren't named, such as most elements' outer s, or in no orbital, as between the atoms. Most metals' empty p shells aren't projected on, so their neighbours' counts and shares take in part of that weight.", "These states are calculated without spin–orbit coupling, which would split Sb 5p."], "values": {"filled_shells": {"Ti 3d": {"electrons_per_atom": 3.1, "centre_eV": -2.08, "lower_mark_eV": -5.5, "upper_mark_eV": -0.3}, "Cu 3d": {"electrons_per_atom": 9.7, "centre_eV": -3.6, "lower_mark_eV": -4.7, "upper_mark_eV": -2.4}, "Sb 5s": {"electrons_per_atom": 1.6, "centre_eV": -10.79, "lower_mark_eV": -11.9, "upper_mark_eV": -6.8}, "Sb 5p": {"electrons_per_atom": 3.8, "centre_eV": -4.31, "lower_mark_eV": -6.5, "upper_mark_eV": -1.9}}, "states_at_the_fermi_level_per_eV_per_atom": 0.51, "mean_states_per_eV_per_atom_in_ranges_from_the_fermi_level": {"−1.5 to 0 eV": 0.49, "−0.3 to 0 eV": 0.45, "0 to 0.3 eV": 0.67, "0 to 1.5 eV": 1.09}, "shares_at_the_fermi_level_percent": {"Ti 3d": 74, "Sb 5p": 11, "Cu 3d": 6, "Sb 5s": 1, "the rest": 9}, "states_at_the_fermi_level_per_eV_per_atom_of_its_element": {"Ti 3d": 1.13, "Cu 3d": 0.098, "Sb 5s": 0.012, "Sb 5p": 0.16}}, "structure": {"cell": {"a": 3.918, "c": 13.48}, "sites": [["Ti", "4e", 0, 0, 0.1574], ["Cu", "4c", 0, 0.5, 0], ["Sb", "4e", 0, 0, 0.36]], "relaxed_in": "r²SCAN", "starting_structure": "a calculated one from the Alexandria database"}, "ground_state": {"method": "r²SCAN", "program": "our DFT code", "energy_above_hull_meV_per_atom": 110, "magnetic_order": "none"}, "notes_on_the_results": {"notes": ["Within 1.5 eV of the Fermi level the density of states, per eV and atom and averaged over about 0.1 eV, is highest (1.57) at +0.95 eV. Within 1.5 eV of the Fermi level it is lowest (0.33) at −0.80 eV."]}, "run_times": {"this_property": ["Our DFT code, r²SCAN single point with density of states (6 atoms, 10×10×10 k-mesh, 18×18×18 k-mesh for the density of states): 10 s on 16 vCPUs (AMD EPYC)."]}}